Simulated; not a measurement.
{"formula": "CaAg2Ga", "space_group": "Pnma", "property": "plasma frequency and Fermi velocity", "method": {"name": "r²SCAN", "program": "The DFT code and BoltzTraP2 26.3.1", "known_error": "In our tests on 28 metals, its plasma frequencies missed the measured ones by 13% in the median and were mostly too high, most of all in the magnets Fe and FeSn, at 1.7 and 2.6 times the measured."}, "notes": ["BoltzTraP2 interpolated the bands from 5148 irreducible k-points. The sums over the Fermi surface are at 300 K, without spin–orbit coupling. The plasma frequency is Drude's, unscreened. All electrons are taken to have one mean free path λ, which isn't calculated. Correlations that make electrons heavier are left out."], "values": {"plasma_frequency_eV": 2.87, "rms_fermi_velocity_1e5_m_per_s": 4.55, "resistivity_times_mean_free_path_1e-16_ohm_m2": 29.6, "lowest_plasma_frequency_eV": 2.09, "highest_plasma_frequency_eV": 3.54, "resistivity_times_mean_free_path_along_best_axis_1e-16_ohm_m2": 20.4, "resistivity_times_mean_free_path_along_worst_axis_1e-16_ohm_m2": 50.3}, "structure": {"cell": {"a": 7.792, "b": 7.393, "c": 5.759}, "sites": [["Ca", "4c", 0.0304, 0.25, 0.1366], ["Ag", "8d", 0.1774, 0.0552, 0.5918], ["Ga", "4c", 0.3753, 0.25, 0.8645]], "relaxed_in": "r²SCAN", "starting_structure": "a calculated one from the Alexandria database"}, "ground_state": {"method": "r²SCAN", "program": "dft", "energy_above_hull_meV_per_atom": 20, "magnetic_order": "none"}, "notes_on_the_results": {"notes": ["The plasma frequency is 3.54 eV along b, 2.79 along c and 2.09 along a, with a root mean square of 2.87. On their own k-mesh, these sums have 0.31 states per eV and atom at the Fermi level.", "The resistivity times λ is 20.4 × 10⁻¹⁶ Ω m² along b, 30.9 along c and 50.3 along a, with a harmonic mean of 29.6."]}, "run_times": {"this_property": ["r²SCAN single point with band energies, 8 runs (16 atoms, 144 k-points): from 1.7 min (bands at 120 k-points) to 4.5 min (bands at 295 k-points) on 4 vCPUs, summing to 19 min.", "r²SCAN single point with band energies, 10 runs (16 atoms, 144 k-points): from 39 s (bands at 735 k-points) to 72 s (bands at 756 k-points) on 16 vCPUs (AMD EPYC), summing to 8.6 min.", "r²SCAN single point with band energies (16 atoms, 144 k-points, bands at 648 k-points): 4 s on one H100 GPU.", "BoltzTraP2, band interpolation and Boltzmann transport, 5 runs (16 atoms): from 3 s (8 bands, 54 irreducible k-points) to 21 s (10 bands, 1,944 irreducible k-points) on 4 vCPUs (Intel Xeon), summing to 43 s.", "BoltzTraP2, band interpolation and Boltzmann transport (16 atoms, 10 bands, 5,148 irreducible k-points): 1.9 min on 32 vCPUs (AMD EPYC).", "Together these used 4.6 vCPU-hours and 4 s of an H100."]}}